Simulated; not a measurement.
{"formula": "LiTaO3", "space_group": "Pnma", "property": "self-trapping of a carrier as a small polaron", "of": {"carrier": "electron"}, "method": {"name": "r²SCAN supercell at one k-point, searched from several distortions in PBEsol, with the carrier's self-interaction avoided by taking its energy from an orbital of the distorted, neutral cell and its forces from a run with a twentieth of it", "program": "VASP 6.6.1, with our DFT code for the permittivities", "known_error": "In 34 cases in oxides and halides, of which only three were free holes, it agreed with measurement on whether a carrier traps itself."}, "notes": ["A starting distortion around a single atom was calculated for Ta, and for no other element.", "The values leave out spin–orbit coupling.", "The remaining notes are on the crystal's structure and ground state.", "In a wide-gap oxide of Ti, V, Nb, Ta, Mo or W, the gap in r²SCAN is typically 0 to 15% below the measured edge of absorption, by our tests."], "values": {"trapping_energy_eV": 0.0}, "structure": {"cell": {"a": 5.076, "b": 8.499, "c": 4.702}, "sites": [["Li", "4a", 0, 0, 0], ["Ta", "4c", 0.0564, 0.25, 0.4431], ["O", "4c", 0.3917, 0.25, 0.6924], ["O", "8d", 0.2022, 0.6023, 0.7068]], "relaxed_in": "r²SCAN", "starting_structure": "a calculated one from the Materials Project"}, "ground_state": {"method": "r²SCAN", "program": "our DFT code", "energy_above_hull_meV_per_atom": 111, "magnetic_order": "none"}, "notes_on_the_results": {"notes": ["The supercell has 80 atoms, and its images lie 9.9 Å apart. In that cell, at one mean-value k-point, away from Γ, VASP relaxed two starting distortions with PBEsol, in which none bound the electron, and then the likeliest of them with r²SCAN. In r²SCAN, at that k-point, the undistorted cell's lowest empty orbital is 89% on Ta and 10% on O, counting only what lies within spheres about the atoms, which would miss much of it if it is s-like.", "No self-trapped electron was found. From the likeliest starting structure it spread too far to count as localised in both functionals, even when the forces that it exerts on the atoms were artificially increased. So the trapping energy is given as 0. A large polaron, wider than the cell, isn't ruled out.", "The remaining notes are on the crystal's structure and ground state.", "The crystal lies 111 meV per atom above another structure of this formula, a measured one (COD 2101846) in space group R3c."]}, "run_times": {"this_property": ["Our DFT code, r²SCAN single point (20 atoms, 48 k-points): 11 s on 4 vCPUs (AMD EPYC).", "Our DFT code, r²SCAN DFPT Γ-point phonons, permittivity and Born charges with their ground state (20 atoms, 48 k-points, 192-point k-mesh for the field's response in a reduced basis): 4.0 min on 16 vCPUs (AMD EPYC).", "pydefect, finite-size charge corrections, 2 runs: 2 to 3 s each on 4 vCPUs (AMD EPYC)."]}}